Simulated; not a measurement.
{"film": "amorphous Ga–Zn oxide (Ga:Zn = 1:5)", "defect": "one H in an oxygen vacancy", "method": "Plane-wave PAW DFT in VASP 6.6.1, with the potentials In_d, Ga_d_GW, Zn, O and H, at 450 eV, in a periodic amorphous cell of about 72 metal atoms, made self-consistent at the one k-point (¼, ¼, ¼). Each run begins with a rough one in PBEsol, which in a charged cell gives a BRMIX warning, as it starts from neutral atoms. Every run is a single point at a structure that r²SCAN relaxed in our DFT code, in a cell that a learned potential had quenched. A defect's structure is a minimum from a search about one site. It needn't be the lowest there, nor its charge the stable one. The cell has one defect for about 100 O, and a uniform background cancels any charge. Its O are matched to the perfect film's by the least movement, which also names any vacant site, and a distance from the defect is from the nearest of that site and its H. r²SCAN and LAK are meta-GGAs, and HSE06 is a screened hybrid. A quadrupole coupling, as NMR sees it, is C_Q = eQV_zz/h, where V_zz is the largest principal value in size of the electric field gradient at the nucleus, with the atoms at rest and no spin. η is that tensor's asymmetry, from 0 to 1, and near 1 the sign of C_Q means little. Q is 2.85783 for ²H, −25.58 for ¹⁷O, 772 for ¹¹⁵In, 107 for ⁷¹Ga and 122 for ⁶⁷Zn, in mb (Pyykkö, Mol. Phys. 116, 1328, 2018), the last good to 8%. The cores are frozen, so their polarisation is left out. The atoms described are any H, any hydroxyl's O, the nearest metal to any H on metal and, where electrons are trapped, the nearby metal or pair of metals whose spheres gain most s electrons in r²SCAN. Beside an H, those must also match the metals that hold the electrons in our DFT code. If that leaves no O or no metal, the most changed one is added, which is that within 4 Å whose 1s level the defect moves most, up or down. In, Ga and Zn count as bonded to O within 2.65, 2.35 and 2.5 Å, and to H within 2.45, 2.2 and 2.25, and H to O within 1.3.", "film's_making": "The film is modelled by 7 cubic, periodic and stoichiometric cells of 150 atoms, with no surface and no hydrogen of their own. A learned potential cooled each from a melt, at 30 K/ps from 1,900 to 700 K, at no pressure. Most compositions were cooled more slowly, but those like this one then tend to crystallise. 1 more of this film's cells was dropped for beginning to crystallise. r²SCAN relaxed the cells to zero pressure, though a cube keeps a shear stress of about 1 GPa, and aged them: it put a vacancy (neutral, and +2) or a proton at each O, or a hydride beside each metal atom, relaxed, undid that and relaxed again, and kept any form that was over 0.04 eV lower with no O–O or metal–metal bond. A wider search can still find lower ones. A sputtered or ALD film isn't made so, and its structure may differ.", "known_errors": "Against PySCF's r²SCAN with all electrons in 11 small molecules, the gradients at In, Ga and Zn were on average 10 to 12% too small with the usual potentials, and 2 to 4% with semicore ones, which free the next s and p shells. With either they were about 4% too small at O, and 3% too large at H. In four cells of amorphous InGaZnO₄, semicore potentials raised In's by 10%, Ga's by 9% and Zn's by 4%. No value here is corrected for that. In five defects' cells with the usual potentials, a cutoff of 600 eV or four k-points moved an element's in r²SCAN by under 1% on average. No larger cell was tried, and no second code has repeated a film.", "lab_check": "Against seven measured couplings of Zn, Ga and O in crystalline oxides and hydroxides, r²SCAN's median miss was 20%, which misses our bar of 15%, LAK's 20% and HSE06's 18%. r²SCAN's were 20 to 26% too small at three Ga, 43% at the one Zn, and up to 17% too large at three O. With semicore potentials, which we tried afterwards, its median miss was 18%. We found none at In or H, or in a film.", "series": "Quadrupole couplings: single H atoms in oxygen vacancies in amorphous Ga–Zn oxide (Ga:Zn = 1:5)", "cell": {"name": "cell 4, site 141", "atoms_with_no_defect": "Ga12 Zn60 O78", "side_Å": 12.46, "film's_density_g/cm³": 5.27}, "charge": "−1", "hydrogen_is": "H on metal", "metals_about_the_vacant_site_in_the_perfect_film": "GaZn2", "atoms_within_4_Å_of_the_defect_or_described_below,_by_their_numbers_in_this_cell,_xyz_in_Å": "the vacant site: 0.20 -1.25 -2.55; H 149: 0.00 0.00 0.00; Zn 67: -0.64 -2.48 -2.33; Ga 3: -0.83 -0.27 -3.29; Zn 60: 1.14 -0.75 -0.99; Zn 56: -0.55 -1.51 0.99; Zn 18: -1.58 1.10 1.22; O 139: 2.32 0.07 -2.38; O 132: -2.36 -0.58 0.85; O 145: 2.65 -0.42 0.39; O 146: 0.54 -2.70 -0.18; O 122: -1.71 0.88 -2.06; O 86: -0.77 -3.46 -4.05; O 87: 0.49 -1.07 2.68; O 100: -1.13 2.71 0.36; O 90: -2.48 -2.28 -1.75; Zn 24: 2.46 1.31 1.09; O 89: -0.05 1.07 -4.48; O 106: 1.02 2.02 2.06; Zn 12: -2.88 -0.47 -1.03; O 140: -1.79 -0.79 -4.90; Zn 68: 1.40 1.64 -3.12; Ga 7: -1.16 2.61 -1.49; O 147: 1.18 -1.34 -5.83; Zn 57: 2.40 -1.29 2.17; Zn 47: 0.65 -3.13 -5.45; Zn 52: 0.36 0.84 3.51; Ga 11: -0.10 -0.06 -6.08; O 95: 0.48 3.04 -2.21; Ga 8: 0.15 3.55 1.44; O 130: -1.71 1.53 3.11; Zn 51: -2.00 -2.69 -5.48; O 78: -1.69 -2.88 2.09", "about_this_form": ["Its H is bonded as at charge +1, and metals nearby trap the two further electrons. Except in Ga-rich films with no In, such forms nearly always lie over their site's form at +1 in HSE06, even with the Fermi level at the conduction edge."], "nuclei": [{"nucleus": "²H of atom 149", "is": "an H on metal", "neighbours_(and_how_many_O_each_metal_has)": "Zn at 1.69 Å (3 O), Zn at 1.88 Å (4 O); nearest O at 2.58 and 2.71 Å", "C_Q_MHz": {"r²SCAN": 0.039, "LAK": 0.04, "HSE06": 0.041}, "η": {"r²SCAN": 0.73, "LAK": 0.72, "HSE06": 0.76}}, {"nucleus": "¹⁷O of atom 89", "is": "the most changed O within 4 Å", "neighbours_(and_how_many_O_each_metal_has)": "Ga at 1.95 Å (3 O), Zn at 1.96 Å (4 O), Ga at 1.96 Å (5 O), Zn at 2.07 Å (4 O)", "from_the_defect_Å": 3.03, "in_the_perfect_film": "Ga at 1.88 Å (4 O), Ga at 1.94 Å (4 O), Zn at 1.98 Å (4 O), Zn at 2.18 Å (4 O)", "moved_from_there_Å": 0.09, "in_the_perfect_film_in_r²SCAN": {"C_Q_MHz": -2.5, "η": 0.99}, "C_Q_MHz": {"r²SCAN": -3.44, "LAK": -3.28, "HSE06": -3.48}, "η": {"r²SCAN": 0.83, "LAK": 0.84, "HSE06": 0.84}}, {"nucleus": "⁶⁷Zn of atom 60", "is": "the nearest metal to an H on metal", "neighbours": "O at 2.00, 2.08 and 2.19 Å; H at 1.69 Å; nearest metal Zn at 2.71 Å", "from_the_defect_Å": 1.69, "in_the_perfect_film": "O at 1.86, 1.93, 2.08 and 2.21 Å; nearest metal Zn at 2.71 Å", "moved_from_there_Å": 0.34, "in_the_perfect_film_in_r²SCAN": {"C_Q_MHz": 49.0, "η": 0.64}, "C_Q_MHz": {"r²SCAN": -17.9, "LAK": -18.3, "HSE06": -18.7}, "η": {"r²SCAN": 0.75, "LAK": 0.77, "HSE06": 0.75}}, {"nucleus": "⁷¹Ga of atom 3", "is": "a metal with a share of the trapped electrons", "neighbours": "O at 1.91, 1.94 and 1.95 Å; nearest metal Zn at 2.42 Å", "from_the_defect_Å": 1.6, "in_the_perfect_film": "O at 1.81, 1.81, 1.85 and 1.94 Å; nearest metal Zn at 2.99 Å", "moved_from_there_Å": 0.24, "s_electrons_gained_in_r²SCAN": 0.12, "in_the_perfect_film_in_r²SCAN": {"C_Q_MHz": 20.9, "η": 0.84}, "C_Q_MHz": {"r²SCAN": 24.2, "LAK": 24.8, "HSE06": 25.0}, "η": {"r²SCAN": 0.76, "LAK": 0.82, "HSE06": 0.8}}, {"nucleus": "⁶⁷Zn of atom 67", "is": "a metal with a share of the trapped electrons", "neighbours": "O at 1.94, 1.98 and 2.46 Å; nearest metal Ga at 2.42 Å", "from_the_defect_Å": 1.51, "in_the_perfect_film": "O at 1.90, 1.92, 1.98 and 2.34 Å; nearest metal Ga at 2.99 Å", "moved_from_there_Å": 0.47, "s_electrons_gained_in_r²SCAN": 0.08, "in_the_perfect_film_in_r²SCAN": {"C_Q_MHz": 22.7, "η": 0.48}, "C_Q_MHz": {"r²SCAN": 24.1, "LAK": 24.8, "HSE06": 24.8}, "η": {"r²SCAN": 0.09, "LAK": 0.05, "HSE06": 0.04}}], "other_atoms_within_4_Å": {"columns": "the atom (and its neighbours), its distance from the defect in Å, C_Q in MHz in the perfect film in r²SCAN, the same here in r²SCAN, LAK and HSE06, and η here in r²SCAN", "rows": ["Zn 56 (4 O and 1 H, was 4 O) 1.88 -13.4 -9.9 -9.8 -10.0 0.47", "Zn 18 (3 O, was 4 O) 2.28 47.1 45.8 46.7 46.5 0.48", "O 139 (Zn4) 2.51 3.88 4.27 3.88 4.44 0.34", "O 132 (GaZn3, was Zn3) 2.57 3.21 2.35 2.20 2.46 0.93", "O 145 (Zn4) 2.71 2.40 3.22 3.12 3.27 0.40", "O 146 (GaZn3) 2.76 3.28 -4.69 -4.38 -4.88 0.56", "O 122 (Ga2Zn2) 2.82 -4.05 3.80 3.66 3.93 0.75", "O 86 (Zn4) 2.84 -2.80 -2.12 -2.06 -2.16 0.92", "O 87 (Zn4) 2.93 -1.56 -0.91 -0.89 -0.91 0.53", "O 100 (Ga2Zn) 2.96 4.83 5.33 4.96 5.50 0.32", "O 90 (GaZn2) 2.98 5.17 4.69 4.33 4.90 0.83", "Zn 24 (3 O) 2.99 56.8 57.0 57.9 57.5 0.22", "O 106 (GaZn2, was GaZn3) 3.06 4.00 5.14 4.82 5.31 0.39", "Zn 12 (4 O) 3.10 -22.2 -17.6 -17.9 -18.1 0.67", "O 140 (Ga2Zn2, was GaZn2) 3.11 4.60 2.18 2.14 2.22 0.76", "Zn 68 (4 O) 3.18 24.5 -19.2 -19.4 -20.1 0.83", "Ga 7 (4 O) 3.22 15.1 15.0 15.0 15.4 0.72", "O 147 (GaZn2) 3.42 4.04 4.12 3.84 4.31 0.21", "Zn 57 (4 O) 3.48 -8.0 6.6 6.7 6.6 0.87", "Zn 47 (4 O) 3.48 23.8 20.6 21.0 21.0 0.64", "Zn 52 (5 O, was 4 O) 3.62 -20.6 19.1 19.5 19.6 0.93", "Ga 11 (5 O, was 4 O) 3.74 9.6 -7.7 -7.8 -8.0 0.91", "O 95 (GaZn2) 3.79 5.59 5.56 5.26 5.67 0.49", "Ga 8 (4 O) 3.83 18.2 16.2 16.0 16.7 0.27", "O 130 (GaZn3) 3.87 -2.71 2.68 2.45 2.77 0.82", "Zn 51 (4 O) 3.94 25.5 21.0 21.4 21.4 0.93", "O 78 (Ga2Zn2, was Ga2Zn) 3.94 4.92 3.12 2.93 3.27 0.54"]}, "run_times": ["r²SCAN ground state, with core levels and field gradients, in VASP, 2 runs (150 atoms): 439 to 489 s each on 16 vCPUs (AMD EPYC).", "LAK ground state, with core levels and field gradients, in VASP (150 atoms): 557 s on 16 vCPUs (AMD EPYC).", "HSE06 ground state, with core levels and field gradients, in VASP (150 atoms): 2,415 s on 16 vCPUs (Intel Xeon)."]}